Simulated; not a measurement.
{"formula": "Pd12PtIn3", "space_group": "P4/mmm", "property": "plasma frequency and Fermi velocity", "method": {"name": "r²SCAN", "program": "The DFT code and BoltzTraP2 26.3.1", "known_error": "In our tests on 28 metals, its plasma frequencies missed the measured ones by 13% in the median and were mostly too high, most of all in the magnets Fe and FeSn, at 1.7 and 2.6 times the measured."}, "notes": ["BoltzTraP2 interpolated the bands from 10008 irreducible k-points. The sums over the Fermi surface are at 300 K, without spin–orbit coupling. The plasma frequency is Drude's, unscreened. All electrons are taken to have one mean free path λ, which isn't calculated. Correlations that make electrons heavier are left out."], "structure": {"cell": {"a": 3.975, "c": 15.9}, "sites": [["Pd", "1a", 0, 0, 0], ["Pd", "1b", 0, 0, 0.5], ["Pd", "2g", 0, 0, 0.2462], ["Pd", "4i", 0, 0.5, 0.1219], ["Pd", "4i", 0, 0.5, 0.3731], ["Pt", "1c", 0.5, 0.5, 0], ["In", "1d", 0.5, 0.5, 0.5], ["In", "2h", 0.5, 0.5, 0.2474]], "relaxed_in": "r²SCAN", "starting_structure": "a calculated one from the Alexandria database"}, "values": {"plasma_frequency_eV": 3.62, "rms_fermi_velocity_1e5_m_per_s": 2.98, "resistivity_times_mean_free_path_1e-16_ohm_m2": 13.8, "lowest_plasma_frequency_eV": 2.91, "highest_plasma_frequency_eV": 3.93, "resistivity_times_mean_free_path_along_best_axis_1e-16_ohm_m2": 11.9, "resistivity_times_mean_free_path_along_worst_axis_1e-16_ohm_m2": 19.8}, "ground_state": {"method": "r²SCAN", "program": "dft", "energy_above_hull_meV_per_atom": 23, "magnetic_order": "none"}, "notes_on_the_results": {"notes": ["The plasma frequency is 3.93 eV in the ab plane and 2.91 along c, with a root mean square of 3.62. On their own k-mesh, these sums have 0.89 states per eV and atom at the Fermi level.", "The resistivity times λ is 11.9 × 10⁻¹⁶ Ω m² in the ab plane and 19.8 along c, with a harmonic mean of 13.8."]}, "run_times": {"this_property": ["r²SCAN single point with band energies, 37 runs (16 atoms, 196 k-points): from 15 s (bands at 44 k-points) to 2.0 min (bands at 320 k-points) on 16 vCPUs, summing to 29 min.", "BoltzTraP2, band interpolation and Boltzmann transport, 5 runs (16 atoms, 15 bands): from 4 s (44 irreducible k-points) to 19 s (1,356 irreducible k-points) on 4 vCPUs (Intel Xeon), summing to 49 s.", "BoltzTraP2, band interpolation and Boltzmann transport, 2 runs (16 atoms, 15 bands): 76 s (3,750 irreducible k-points) and 7.7 min (10,008 irreducible k-points) on 32 vCPUs (AMD EPYC).", "Together these used 12 vCPU-hours."]}}